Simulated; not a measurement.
{"formula": "Ba2Ag3Al", "space_group": "Fmmm", "property": "relaxed structure and formation energy", "method": {"name": "r²SCAN", "program": "dft", "known_error": "On alloys and other crystals with few anions or none in our tests, it missed measured formation enthalpies by 0.05 eV per atom and volumes by 1.5% on average. Its competing phases and elements may have used any of our builds. Put on one zero, their energies agreed within 0.13 meV per atom in nine of ten, but about one magnetic run in fifty ended in another state."}, "notes": ["A learned potential took the relaxation's first steps, and DFT finished it. No distortion of lower symmetry was looked for, except any that an order of spins or orbitals brings, so the crystal may be unstable against one.", "The hull is built from a list of measured and predicted phases of these elements, in the same method. Most of those were relaxed by a learned potential and then loosely by DFT, which in a few left the potential's cell as it was.", "In our tests the cohesive energies of 22 transition metals missed by 0.4 eV per atom on average, and a compound carries its elements' errors in proportion.", "The states at the Fermi level are averaged over about 0.1 eV.", "A label such as Ba1 counts that element's sites, in the structure's order.", "The formation energy is relative to bcc Ba, fcc Ag and fcc Al.", "Our list of phases has no other structure of this formula, so none was compared."], "caution": "Some of these results are doubtful; see the notes after them.", "values": {"formation_energy_eV_per_atom": -0.231, "energy_above_hull_meV_per_atom": 63, "cohesive_energy_eV_per_atom": 2.94, "band_gap_eV": 0.0, "states_at_fermi_level_per_eV_per_atom": 0.7, "unenhanced_sommerfeld_coefficient_mJ_per_K2_per_mol_of_atoms": 1.65, "density_g_per_cm3": 5.71, "volume_Å3_per_atom": 30.31, "magnetic_order": "ferromagnetic", "kind_of_order_is_decided_in_this_method": false, "net_moment_μB_per_formula_unit": 0.33, "dimensions_of_bonding": 3, "is_polar": false, "nearest_neighbours_Å": {"Ag–Al": 2.63, "Ba–Ag": 3.56}, "neighbours": {"Ba1": "8 Ag (4 at 3.56 and 4 at 3.57 Å) and 4 Al at 3.60 Å", "Ba2": "10 Ag (4 at 3.60, 4 at 3.63 and 2 at 3.64 Å) and 2 Al at 3.63 Å", "Ag1": "1 Al at 2.66 Å, 2 Ag at 2.84 Å and 6 Ba (4 at 3.56 and 2 at 3.64 Å)", "Ag2": "1 Al at 2.63 Å, 2 Ag at 2.82 and 2.84 Å and 6 Ba (2 at 3.57, 2 at 3.60 and 2 at 3.63 Å)", "Al": "3 Ag (2 at 2.63 and 1 at 2.66 Å) and 6 Ba (4 at 3.60 and 2 at 3.63 Å)"}, "lowest_mixture_of_other_formulas": [{"formula": "BaAg2", "space_group": "P6/mmm", "share_of_atoms": 0.688, "formation_energy_eV_per_atom": -0.291, "structure_is_from": "the Materials Project"}, {"formula": "Ba7Al10", "space_group": "R-3m", "share_of_atoms": 0.212, "formation_energy_eV_per_atom": -0.299, "structure_is_from": "the Materials Project"}, {"formula": "Ba2Ag5Al5", "space_group": "Amm2", "share_of_atoms": 0.1, "formation_energy_eV_per_atom": -0.306, "structure_is_from": "the Materials Project"}], "energy_above_that_mixture_meV_per_atom": 63}, "structure": {"cell": {"a": 9.323, "b": 9.47, "c": 16.479}, "sites": [["Ba", "8f", 0.25, 0.25, 0.25], ["Ba", "8g", 0.2431, 0, 0], ["Ag", "8i", 0, 0, 0.1729], ["Ag", "16m", 0, 0.2408, 0.4143], ["Al", "8i", 0, 0, 0.3345]], "relaxed_in": "r²SCAN", "before_relaxation": {"source": "a calculated one from the Alexandria database", "space_group": "Fmmm", "cell": {"a": 9.245, "b": 9.614, "c": 16.657}, "sites": [["Ba", "8f", 0.25, 0.25, 0.25], ["Ba", "8g", 0.2428, 0, 0], ["Ag", "8i", 0, 0, 0.1732], ["Ag", "16m", 0, 0.2388, 0.4138], ["Al", "8i", 0, 0, 0.3339]]}}, "notes_on_the_results": {"notes": ["The BaAg₂ in the mixture lies 7 meV per atom below a measured form, which is in space group Imma (COD 2009180).", "The magnetic order is undecided, since no order with opposed spins was tried. DFT often gives a metal weak moments that the real one lacks, so this one's may not be real."]}, "run_times": {"relaxation_and_ground_state": ["The learned potential PET-MAD, first guess at the structure, which DFT may not use (12 atoms): 14 s on 4 vCPUs (AMD EPYC).", "r²SCAN single point, 2 runs (12 atoms): 17 s (128 k-points, light settings) and 38 s (32 k-points, spin-polarised) on 4 vCPUs (Intel Xeon).", "r²SCAN single point, 4 runs (12 atoms): from 11 s (243 k-points) to 28 s (243 k-points, spin-polarised) on 16 vCPUs (AMD EPYC), summing to 65 s.", "r²SCAN relaxation (12 atoms, 128 k-points, spin-polarised, 5 steps): 29 s on 16 vCPUs (AMD EPYC).", "r²SCAN single point with band energies (12 atoms, 243 k-points, bands at 110 k-points, spin-polarised): 50 s on 16 vCPUs (AMD EPYC).", "Together these used 43 vCPU-minutes."]}}